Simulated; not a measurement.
{"material": "amorphous SiO₂/largely crystalline HfO₂ with an oxide layer of 75% Ge and 25% Dy", "family": "dipole layers between amorphous silica and largely crystalline hafnia", "design": {"dopant": "Dy", "codopant": "Ge", "share": 75}, "added_cations_1e14_per_cm2": {"Dy": 1.81, "Ge": 5.44}, "method": "Learned potentials made this structure. NEP89 quenched the two films, and PET-MAD relaxed them, and then, with every mass set to 25 u, melted the middle of the stack at 5000 K, held it at 3200 K for 4.5 ps, cooled it to 1400 K in 9 ps and then to 100 K, and relaxed it. r²SCAN in our DFT code at 500 eV (PAW, Γ point, dipole correction) then relaxed it for up to 12 steps, towards 0.12 eV/Å. Atoms tagged 0 stayed where the potentials put them, and those tagged 2 moved as one body. The undoped stacks' and crystalline oxides' values were calculated beforehand in our DFT code, with the same PAW files. A threshold shift is the vacuum step of a blank, which is the same stack with a layer of HfO₂, less this stack's. The learned potential is poor for open 4f shells, so it melted Y in place of Dy, and only the DFT relaxation tells the two apart. There Dy is trivalent, with its 4f electrons held in the core, so their levels are left out of the gap.", "check_against_measurements": "This method missed its check: for six elements, differences between mean shifts were 0.32 V off, where 0.25 was allowed and predicting no change gives 0.44. That supports a large change's direction, and not its size. The other quantities are unchecked. Measured with Dy alone, in other stacks: about −0.25 V from a 1 nm cap, of which an unknown share reached the interface (Van Elshocht et al., Journal of Vacuum Science and Technology B 27, 209, 2009). No measured shift was compared for Ge.", "limits": "There is no silicon channel, gate metal or fixed charge, and the layer was put at the interface by hand. The potentials have no explicit long-range electrostatics. PET-MAD's energies favour large dipoles more than r²SCAN's do, so it probably exaggerates differences between layers. The slab's free faces can set its gap. The melt's height is fixed by an assumed volume for each oxide, which the added thickness mostly repeats.", "note": "This is one small glass. Its step scatters from glass to glass by 0.6 to 1.2 V, depending on the layer, so only the mean of many is a prediction. A state's shares are as our DFT code divides it among the atoms, and another division would give other shares.", "caution": "Some of these results are doubtful; see the notes after them.", "zero_of_the_shifts": "The blank only adds HfO₂ to HfO₂, which should shift nothing, yet its vacuum step lies 0.26 ± 0.05 V from that of the stack with no layer, for an unknown cause. So the zero of these shifts is unsure by about that much, and those from the blank were mostly more negative than the measured ones. This layer's mean shift is negative from the blank and positive from the stack with no layer, so the calculation doesn't show which way it moves a threshold.", "threshold_shift_of_all_cells_V": {"mean": -0.14, "standard_error": 0.072, "cells": 127, "mean_from_the_stack_with_no_layer": 0.128}, "r2SCAN": {"vacuum_step_hafnia_less_silica_eV": -1.593, "slab_gap_eV": 4.135, "highest_filled_state_shares": {"Si": 0.0, "O": 0.95, "Hf": 0.02, "Ge": 0.02, "Dy": 0.01}, "lowest_empty_state_shares": {"Si": 0.0, "O": 0.41, "Hf": 0.56, "Ge": 0.03, "Dy": 0.0}, "threshold_shift_V": 0.05, "largest_force_left_eV_per_angstrom": 0.057, "dopants": {"Dy": {"effective_coordination_number": 4.33, "oxygen_bond_angstrom": 2.207, "share_of_its_oxygens_on_Si": 0.7, "share_of_its_oxygens_on_Hf": 0.6}, "Ge": {"effective_coordination_number": 4.3, "oxygen_bond_angstrom": 1.783, "share_of_its_oxygens_on_Si": 0.18, "share_of_its_oxygens_on_Hf": 0.68}}, "Si_O_Si_bridges": 42, "oxygens_on_one_Si": 12, "O_O_bonds": 0}, "structure_from_the_learned_potentials": {"cell_angstrom": [10.5, 10.5, 29.0], "elements": "Si O Si Si Si O O O O Si O O Si O O O O O Si O O Si O O Si Si O Si O Si O O O O Si O O Si O Si O O O Si Si O Si Si Si O Si O O O Si O O O O O O O O Si O O O O O Si O O Hf O Hf O O O O O O Hf O O O Hf Hf O Hf O O Hf Hf Hf O O Hf O Hf O O Hf Hf Hf O Hf O O O Hf O O Hf Hf Hf O O O O O O Hf O O Hf O O O O O O O O O O Hf O O Hf Hf O O O O Ge O O O O O Ge Ge O Dy O Ge Dy O O Ge O O O O O O Ge", "tags": "00001001110001000001110011011001110110111000011011000011100110111100100022121212221221212222211121112112212222112212212112211122222111111211111111111111111111111111111", "positions_angstrom": [[8.664, 9.329, 6.23], [10.185, 8.838, 6.17], [7.684, 6.596, 6.084], [7.259, 2.282, 8.509], [7.985, 8.763, 11.749], [2.057, 10.131, 6.152], [5.978, 1.662, 7.716], [2.768, 5.63, 11.188], [4.732, 7.362, 11.884], [2.865, 2.387, 9.065], [9.453, 3.037, 5.237], [3.985, 9.291, 7.627], [4.941, 5.082, 6.257], [9.897, 10.154, 9.366], [10.035, 4.465, 7.486], [1.264, 8.725, 8.215], [8.048, 9.364, 7.75], [1.68, 3.224, 8.283], [7.469, 8.053, 8.55], [2.94, 0.046, 12.491], [3.646, 7.318, 9.511], [0.01, 1.493, 15.564], [6.226, 5.941, 5.74], [8.746, 0.332, 5.62], [5.329, 4.375, 9.15], [4.083, 6.39, 10.767], [8.416, 2.32, 7.394], [9.092, 0.681, 10.362], [4.184, 3.261, 9.229], [5.539, 1.998, 6.17], [4.389, 0.881, 5.9], [0.463, 6.054, 12.375], [0.354, 8.054, 10.761], [7.759, 1.308, 9.681], [3.386, 0.126, 6.941], [2.863, 1.684, 10.584], [0.575, 4.934, 9.952], [2.026, 5.938, 6.104], [8.576, 10.245, 11.59], [6.977, 8.421, 14.569], [6.805, 3.724, 9.074], [6.88, 1.986, 5.247], [7.811, 8.13, 5.482], [4.512, 8.522, 8.928], [0.859, 4.606, 8.4], [10.082, 1.768, 10.932], [3.194, 0.039, 10.882], [1.22, 8.806, 6.594], [1.288, 5.039, 11.435], [5.272, 5.352, 10.414], [9.922, 4.499, 5.857], [8.8, 5.603, 5.461], [1.813, 5.718, 7.705], [5.887, 7.891, 8.409], [0.109, 7.615, 12.33], [1.456, 3.695, 12.232], [6.952, 9.003, 13.043], [4.932, 5.23, 7.86], [3.539, 5.602, 5.638], [1.789, 10.022, 10.344], [1.218, 1.634, 16.61], [0.9, 5.006, 5.34], [4.413, 9.741, 10.138], [0.654, 9.18, 9.633], [7.678, 8.202, 10.205], [8.99, 7.728, 12.483], [4.967, 3.49, 5.946], [1.839, 7.519, 5.851], [0.701, 0.676, 14.299], [8.409, 1.913, 5.823], [7.998, 6.759, 7.698], [3.024, 1.074, 8.184], [6.268, 5.23, 22.238], [7.379, 3.48, 21.947], [4.91, 0.016, 19.672], [10.101, 10.478, 21.75], [0.673, 6.963, 18.016], [7.71, 1.731, 23.761], [1.339, 3.601, 18.398], [4.901, 1.727, 23.713], [10.1, 3.473, 21.745], [3.603, 10.477, 23.336], [9.171, 0.85, 16.273], [2.131, 10.476, 21.944], [7.381, 10.482, 21.948], [2.415, 9.769, 14.419], [1.016, 1.727, 22.226], [3.636, 5.221, 19.477], [1.018, 8.727, 22.229], [2.459, 8.728, 23.759], [2.458, 1.73, 23.752], [8.856, 3.477, 23.334], [1.018, 5.226, 22.227], [4.916, 3.361, 19.64], [8.769, 5.04, 19.414], [8.725, 9.919, 18.396], [6.268, 8.731, 22.236], [3.489, 8.946, 19.682], [9.955, 6.831, 19.602], [8.904, 1.718, 19.524], [4.852, 10.48, 21.753], [2.24, 1.767, 18.318], [2.102, 5.513, 18.215], [8.855, 10.48, 23.336], [7.712, 5.228, 23.763], [7.361, 8.685, 17.518], [10.153, 1.728, 23.706], [4.902, 5.229, 23.712], [2.13, 6.977, 21.945], [6.265, 1.73, 22.236], [6.284, 10.471, 17.96], [8.284, 8.276, 15.572], [3.604, 6.976, 23.337], [3.601, 3.477, 23.336], [10.222, 10.496, 19.654], [10.098, 6.976, 21.746], [4.902, 8.727, 23.709], [3.264, 7.324, 17.978], [2.459, 5.227, 23.758], [4.02, 2.828, 17.794], [8.534, 7.178, 18.143], [8.858, 6.978, 23.337], [7.712, 8.734, 23.763], [0.854, 1.738, 20.043], [4.674, 7.124, 19.568], [2.465, 5.219, 16.3], [4.85, 6.978, 21.752], [10.154, 5.226, 23.702], [4.85, 3.478, 21.754], [2.131, 3.479, 21.941], [10.154, 8.723, 23.705], [3.843, 0.406, 15.175], [0.264, 8.637, 20.162], [6.017, 8.748, 20.124], [3.595, 1.654, 19.889], [7.182, 5.427, 18.108], [0.759, 5.315, 20.084], [7.38, 6.981, 21.953], [7.977, 1.469, 17.765], [10.105, 3.465, 19.514], [1.805, 8.955, 16.293], [3.845, 10.434, 17.693], [4.362, 3.216, 15.121], [6.529, 3.311, 18.121], [5.354, 3.175, 16.62], [7.829, 4.858, 16.28], [0.791, 8.348, 13.628], [10.376, 5.56, 15.73], [3.701, 8.33, 14.283], [6.035, 7.199, 18.008], [4.642, 7.104, 13.595], [9.421, 4.182, 16.04], [6.149, 9.336, 15.722], [1.14, 1.702, 12.306], [6.188, 7.013, 14.436], [5.111, 0.205, 16.328], [0.012, 7.597, 15.863], [6.066, 5.252, 19.97], [1.428, 10.287, 18.549], [3.88, 4.87, 15.421], [6.229, 1.651, 16.201], [6.092, 1.715, 20.144], [9.327, 3.171, 17.557], [5.253, 5.001, 16.663], [9.969, 2.923, 14.923], [3.886, 5.573, 13.848], [2.589, 9.007, 17.976]]}, "structure_after_r2SCAN": {"cell_angstrom": [10.5, 10.5, 29.0], "elements": "Si O Si Si Si O O O O Si O O Si O O O O O Si O O Si O O Si Si O Si O Si O O O O Si O O Si O Si O O O Si Si O Si Si Si O Si O O O Si O O O O O O O O Si O O O O O Si O O Hf O Hf O O O O O O Hf O O O Hf Hf O Hf O O Hf Hf Hf O O Hf O Hf O O Hf Hf Hf O Hf O O O Hf O O Hf Hf Hf O O O O O O Hf O O Hf O O O O O O O O O O Hf O O Hf Hf O O O O Ge O O O O O Ge Ge O Dy O Ge Dy O O Ge O O O O O O Ge", "tags": "00001001110001000001110011011001110110111000011011000011100110111100100022121212221221212222211121112112212222112212212112211122222111111211111111111111111111111111111", "positions_angstrom": [[8.664, 9.329, 6.23], [10.185, 8.838, 6.17], [7.684, 6.596, 6.084], [7.259, 2.282, 8.509], [7.976, 8.793, 11.708], [2.057, 10.131, 6.152], [5.978, 1.662, 7.716], [2.555, 5.946, 11.23], [4.734, 7.43, 11.719], [2.833, 2.369, 9.068], [9.453, 3.037, 5.237], [3.985, 9.291, 7.627], [4.941, 5.082, 6.257], [9.946, 10.208, 9.371], [10.035, 4.465, 7.486], [1.264, 8.725, 8.215], [8.048, 9.364, 7.75], [1.68, 3.224, 8.283], [7.469, 8.053, 8.55], [3.029, -0.026, 12.446], [3.599, 7.309, 9.399], [-0.002, 1.063, 15.25], [6.226, 5.941, 5.74], [8.746, 0.332, 5.62], [5.279, 4.35, 9.149], [3.968, 6.43, 10.702], [8.416, 2.32, 7.394], [9.14, 0.722, 10.381], [4.169, 3.206, 9.219], [5.539, 1.998, 6.17], [4.389, 0.881, 5.9], [0.166, 5.869, 12.261], [0.236, 7.944, 10.627], [7.81, 1.357, 9.697], [3.386, 0.126, 6.941], [2.795, 1.618, 10.559], [0.56, 4.866, 9.941], [2.026, 5.938, 6.104], [8.586, 10.263, 11.57], [7.099, 8.166, 14.394], [6.769, 3.718, 9.083], [6.88, 1.986, 5.247], [7.811, 8.13, 5.482], [4.512, 8.522, 8.928], [0.859, 4.606, 8.4], [10.149, 1.776, 10.99], [3.196, -0.008, 10.846], [1.22, 8.806, 6.594], [1.244, 5.017, 11.421], [5.075, 5.285, 10.428], [9.922, 4.499, 5.857], [8.8, 5.603, 5.461], [1.813, 5.718, 7.705], [5.887, 7.891, 8.409], [0.034, 7.463, 12.175], [1.659, 3.714, 12.188], [6.928, 8.981, 12.979], [4.932, 5.23, 7.86], [3.539, 5.602, 5.638], [1.808, 9.853, 10.411], [1.137, 1.114, 16.378], [0.9, 5.006, 5.34], [4.438, 9.738, 10.105], [0.636, 9.149, 9.62], [7.688, 8.212, 10.184], [8.967, 7.758, 12.468], [4.967, 3.49, 5.946], [1.839, 7.519, 5.851], [0.728, 0.249, 14.037], [8.409, 1.913, 5.823], [7.998, 6.759, 7.698], [3.024, 1.074, 8.184], [6.472, 4.834, 21.778], [7.584, 3.085, 21.488], [5.033, -0.347, 19.25], [10.305, 10.082, 21.29], [0.767, 6.502, 17.559], [7.915, 1.336, 23.302], [1.534, 3.202, 17.915], [5.106, 1.332, 23.254], [10.304, 3.078, 21.286], [3.808, 10.082, 22.877], [9.084, 0.536, 15.837], [2.336, 10.081, 21.485], [7.586, 10.087, 21.488], [2.467, 9.436, 14.184], [1.221, 1.332, 21.767], [3.816, 4.785, 18.957], [1.222, 8.332, 21.769], [2.664, 8.333, 23.299], [2.663, 1.334, 23.293], [9.06, 3.082, 22.875], [1.222, 4.831, 21.768], [5.095, 2.971, 19.171], [8.943, 4.642, 18.995], [8.828, 9.599, 18.033], [6.473, 8.336, 21.776], [3.722, 8.492, 19.335], [10.116, 6.427, 19.179], [9.089, 1.391, 19.105], [5.056, 10.085, 21.294], [2.396, 1.36, 17.897], [2.245, 5.111, 17.703], [9.06, 10.084, 22.876], [7.917, 4.833, 23.304], [7.341, 8.337, 17.437], [10.358, 1.333, 23.246], [5.107, 4.833, 23.252], [2.334, 6.582, 21.486], [6.47, 1.335, 21.777], [6.383, 10.27, 17.601], [8.378, 7.994, 15.389], [3.809, 6.581, 22.878], [3.806, 3.082, 22.877], [10.37, 10.125, 19.216], [10.303, 6.581, 21.286], [5.106, 8.332, 23.249], [3.366, 6.922, 17.596], [2.663, 4.832, 23.298], [4.184, 2.361, 17.324], [8.613, 6.839, 17.865], [9.062, 6.582, 22.877], [7.916, 8.338, 23.303], [1.031, 1.376, 19.603], [4.818, 6.648, 19.122], [2.624, 4.878, 15.797], [5.055, 6.582, 21.293], [10.358, 4.83, 23.243], [5.055, 3.082, 21.294], [2.335, 3.084, 21.481], [10.358, 8.327, 23.245], [3.873, 0.114, 14.939], [0.402, 8.246, 19.7], [6.33, 8.372, 19.514], [3.763, 1.285, 19.474], [7.376, 5.013, 17.669], [0.956, 4.915, 19.633], [7.584, 6.586, 21.493], [8.04, 1.166, 17.421], [10.302, 3.09, 19.049], [1.831, 8.6, 16.032], [3.98, 9.986, 17.348], [4.326, 2.798, 14.618], [6.656, 2.936, 17.649], [5.413, 2.764, 16.071], [8.006, 4.535, 15.824], [0.894, 8.073, 13.414], [10.553, 5.192, 15.277], [3.753, 7.952, 14.224], [6.114, 6.668, 17.56], [4.795, 6.914, 13.376], [9.585, 3.832, 15.58], [6.155, 8.894, 15.576], [1.214, 1.72, 12.365], [6.387, 6.747, 14.084], [5.214, -0.139, 15.977], [0.046, 7.251, 15.526], [6.237, 4.836, 19.548], [1.656, 9.892, 18.284], [4.003, 4.493, 14.871], [6.324, 1.282, 15.686], [6.282, 1.336, 19.698], [9.473, 2.848, 17.11], [5.393, 4.557, 16.08], [10.185, 2.527, 14.509], [4.183, 5.289, 13.363], [2.729, 8.604, 17.631]]}, "notes_on_the_results": {"known_limit": "Where our DFT code holds a lanthanide's 4f shell in the core, it uses pslibrary's PAW files with an added f projector. That projector was set by agreement with VASP, so a repeat in VASP isn't wholly independent. "}, "run_times": ["melt and quench of 2 cells with the learned potential PET-MAD, 64 runs (167 atoms): 2,056 to 4,812 s each on 4 vCPUs (AMD EPYC, Intel Xeon).", "r²SCAN relaxation in our DFT code, 127 runs (167 atoms): 103 to 2,742 s each on 16 vCPUs (AMD EPYC, Intel Xeon).", "HSE06 single point in our DFT code, 4 runs (167 atoms): 572 to 2,752 s each on 16 vCPUs (AMD EPYC, Intel Xeon)."]}